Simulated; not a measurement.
{"formula": "Cu3V(PO4)4", "space_group": "Pm", "property": "band gap", "method": {"name": "HSE06, without phonons or spin–orbit coupling", "program": "dft", "known_error": "In our tests on nine magnetic oxides of copper, HSE06's gap was always wider than the measured one, by 1.4 eV on average."}, "notes": ["The least direct gap is taken within one spin.", "HSE06 can hold up moments and open a false gap in a compound of more than divalent copper that is really a metal.", "Coordinates of k are in the reciprocal axes of the conventional cell.", "The remaining notes are on the crystal's structure and ground state.", "Without a U, r²SCAN can turn an insulating oxide or halide with moments into a metal.", "r²SCAN can give a metal moments that are too large, or that the real one lacks, and can choose the wrong order."], "caution": "The crystal's structure or ground state is in some doubt; see the notes after the results.", "values": {"band_gap_eV": 0.61, "gap_type": "indirect", "valence_top_at": "zone-boundary point k = (0.5, 0, −0.5)", "conduction_bottom_at": "zone-boundary point k = (0.5, 0.5, 0)", "least_direct_gap_eV": 1.17, "least_direct_gap_at": "zone-boundary point k = (0, 0.5, 0.5)"}, "structure": {"cell": {"a": 4.777, "b": 5.793, "c": 9.631, "beta": 90.27}, "sites": [["Cu", "1a", 0, 0, 0], ["Cu", "1a", 0.3537, 0, 0.51], ["Cu", "1b", 0.5218, 0.5, 0.9488], ["V", "1b", 0.8923, 0.5, 0.4468], ["P", "1a", 0.547, 0, 0.8191], ["P", "1a", 0.8621, 0, 0.3147], ["P", "1b", 0.3154, 0.5, 0.6326], ["P", "1b", 1.0474, 0.5, 0.1255], ["O", "1a", 0.1754, 0, 0.3375], ["O", "1a", 0.2327, 0, 0.8408], ["O", "1a", 0.5949, 0, 0.6618], ["O", "1a", 0.7714, 0, 0.1658], ["O", "1b", 0.0908, 0.5, 0.2926], ["O", "1b", 0.2866, 0.5, 0.7855], ["O", "1b", 0.6205, 0.5, 0.5841], ["O", "1b", 0.7329, 0.5, 0.1138], ["O", "2c", 0.1995, 0.2895, 0.0671], ["O", "2c", 0.1495, 0.3024, 0.5565], ["O", "2c", 0.7058, 0.2052, 0.8889], ["O", "2c", 0.7286, 0.216, 0.3925]], "relaxed_in": "r²SCAN", "starting_structure": "a calculated one from the Alexandria database"}, "ground_state": {"method": "r²SCAN", "program": "dft", "energy_above_hull_meV_per_atom": 86, "band_gap_eV": 0.0, "magnetic_order": "ferrimagnetic", "kind_of_order_is_decided_in_this_method": false}, "notes_on_the_results": {"notes": ["Both edges belong to the minority spin.", "The structure was relaxed as a metal's, since r²SCAN leaves it no gap.", "The remaining notes are on the crystal's structure and ground state.", "The crystal's relaxation moved far from the starting structure.", "The magnetic order is undecided, since the lowest states are too close to rank with confidence."]}, "run_times": {"this_property": ["HSE06 single point with band energies (24 atoms, 64 k-points, bands at 2 k-points, spin-polarised): 3.5 min on 16 vCPUs (AMD EPYC).", "PBEsol+U single point, 2 runs (24 atoms, 12 k-points, spin-polarised): 16 to 17 s each on 4 vCPUs (AMD EPYC).", "PBEsol+U search for the lowest filling of the orbitals (24 atoms, 12 k-points, spin-polarised, light settings): 21 s on 4 vCPUs (AMD EPYC).", "HSE06 single point with band energies (24 atoms, 64 k-points, bands at 2 k-points, spin-polarised): 5.4 min on 32 vCPUs (AMD EPYC).", "Together these used 3.9 vCPU-hours."]}}